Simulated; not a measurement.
{"property": "hyperfine couplings of a paramagnetic defect, as ESR and ENDOR would see them", "host": "orthorhombic Si₂N₂O", "formula": "Si2N2O", "defect": "Co on a site of Si", "symbol": "Co_Si", "charge": 0, "spin_S": "5/2", "method": "Every coupling is calculated by DFT, and not measured, in the plane-wave PAW program VASP 6.6.1 (a patched build), with the tensors as in Szász, Hornos, Marsman and Gali (Phys. Rev. B 88, 075202). Each is under its method's name: the screened hybrid HSE06; DD-PBE0, an unscreened hybrid with a share of 1/ε∞ = 0.311 of exact exchange (with ε∞ from r²SCAN in our DFT code); the meta-GGA r²SCAN; or the GGA PBEsol. With less exact exchange a trapped carrier tends to spread further. The cell has 160 sites, on r²SCAN's lattice from our DFT code, with the Γ point alone, a cutoff of 400 eV and the PAW files Co_pv, N, O and Si_GW. The starting structure and the spin came from an earlier search over sites, shapes and spins, in r²SCAN and HSE06 in our DFT code. HSE06 relaxed it at that spin, aiming at forces under 0.05 eV/Å. Each method was then made self-consistent at that one structure and spin, from HSE06's orbitals. The contact term includes VASP's perturbative term for the core's polarisation at Co, N and O, which VASP finds with a GGA's potential in every method. It leaves out the frozen core's polarisation at Si. No zero-field splitting is given, since this method can't give one for spins on heavier atoms or on separate anions. The calculation is scalar-relativistic, with no spin–orbit coupling, and so has no g shift and no orbital term. It has no vibrations either. Nuclear spins, moments and abundances are from EasySpin's table, after Stone (IAEA INDC(NDS)-0658 and 0650).", "lab_check": "For transition-metal guests' own nuclei, the method missed its check against 28 measured couplings: HSE06's median error in a coupling's size was 39%, with 8 within 30%. DD-PBE0's was 39%, r²SCAN's 51% and PBEsol's 48%. Even the 16 d³ and d⁵ ions of V to Fe, which have little orbital moment, were all too small in size in HSE06, by 30 to 57%. The 5 d⁷ and d⁸ ions of Co, Ni and Cu, whose orbital term is left out, were all too large, by 15 to 216%. For nuclei other than transition-metal guests' own, the method passed its check against 73 measured couplings of 45 centres: HSE06's median error in a coupling's size was 7%, with 65 within 30%. DD-PBE0's was 7%, r²SCAN's 10% and PBEsol's 19%. HSE06's median error in 16 measured quadrupole couplings' sizes was 8%, and 58 of 71 centres had the point group of their source's model. Signs weren't checked, and many of the measured values were read from abstracts or from others' tables. Another 8 measured centres have no finished calculation.", "known_error": "In tests in HSE06 on a few centres, the largest coupling of the atom with the most spin changed by up to 7% in a cell twice as large (5 centres, in SiC, AlN, Si₃N₄ and HfO₂), by up to 3% with a higher cutoff and finer grids (9 centres), and by under 1% when relaxed further (10). In the first two of those tests, weaker couplings changed by up to 11% and 6%. All of those were at the Γ point. For five more centres in smaller cells of InGaZnO₄, In₂O₃ and ZnO, three of them at a mean-value point, the higher cutoff and finer grids changed none by over 4%. In narrower gaps the spin reaches further, and the errors are larger: for Se⁺ in Si, in PBEsol, 512 sites on a mesh changed the nearest Si's coupling by about 20%, and a weaker one by over a factor of two. Each PAW file was tested on a few small radicals or free ions, against all-electron X2C in PySCF in the same functional, with the coupling's operator by our own code. Each isotope below has VASP's error in a for the worst test with s-like spin, and for the worst with pure p or d spin, whose a comes from polarisation alone, where there was such a test. Those errors are percentages of the all-electron HSE06 value, and a positive one lies on the side away from zero. With p or d spin, much of r²SCAN's and PBEsol's difference from HSE06 in a is this error in the core's treatment, so b and the atoms' spins compare the functionals more fairly. The field gradients weren't tested in that way. Quadrupole couplings of B, Zn, Ga, Ge and In may be somewhat off. Searching 47 defects again, with three times the random moves, found a state that was over 0.1 eV lower at 5 of their 154 stable charges (3%), all in oxides.", "definitions": "Couplings are for H = S·A·I, with the state's whole spin S, and include the sign of the isotope's magnetic moment. The isotropic part a is the contact term. The axial part b is half of the dipolar principal value of largest size, so an axial tensor has a + 2b along its axis and a − b across it. At g = 2, 28.0 MHz splits a line by 1 mT. Vzz is the electric field gradient's principal value of largest size, and η is |Vxx − Vyy|/|Vzz|. In the methods other than HSE06, b and Vzz are from the principal values whose axes lie nearest to HSE06's. An atom's spin is the net spin, in electrons, of all the space that is nearer to it than to any other atom, so a vacancy's is shared among its neighbours. The parts by angular momentum are those within its PAW sphere, which misses much of a diffuse orbital and can take in some of a neighbour's. Places are in Å from the defect's middle. They and the axes are in the Cartesian frame of the primitive cell below. A small v is a vacancy.", "notes": ["Spin lies in the d shell of Co. Except in high-spin d⁵ and octahedral d³, the missing orbital term can change its couplings by up to a factor of three, or even their sign."], "structure_in_HSE06": {"in_words": "One Co lies on a 4-fold site of Si, with 1 O at 1.78 Å and 3 N at 1.81 to 1.84 Å.", "atoms_as_element_x_y_z_spin": ["Co 0.00 0.00 0.00 3.18", "O 1.70 0.40 0.35 0.27", "N -0.40 -0.20 -1.76 0.45", "N -1.04 1.27 0.82 0.37", "N -0.40 -1.61 0.80 0.42"]}, "spin_on_all_atoms_by_element": {"HSE06": {"Co": 3.18, "N": 1.38, "O": 0.32, "Si": 0.12}, "DD-PBE0": {"Co": 3.24, "N": 1.36, "O": 0.3, "Si": 0.11}, "r²SCAN": {"Co": 3.08, "N": 1.44, "O": 0.35, "Si": 0.12}, "PBEsol": {"Co": 2.95, "N": 1.49, "O": 0.4, "Si": 0.17}}, "isotopes": {"⁵⁹Co": {"I": "7/2", "γ/2π_MHz/T": 10.077, "Q_barn": 0.42, "natural_abundance_percent": 100.0, "tests_on_radicals": {"with pure d spin": {"all_electron_a_in_HSE06_MHz": -307, "VASP's_error_percent": {"HSE06": 6, "r²SCAN": 34, "PBEsol": 7}}}}, "¹⁷O": {"I": "5/2", "γ/2π_MHz/T": -5.774, "Q_barn": -0.0256, "natural_abundance_percent": 0.038, "tests_on_radicals": {"with s-like spin": {"all_electron_a_in_HSE06_MHz": -275, "VASP's_error_percent": {"HSE06": 3, "r²SCAN": 15, "PBEsol": 6}}, "with pure p spin": {"all_electron_a_in_HSE06_MHz": -58.8, "VASP's_error_percent": {"HSE06": 5, "r²SCAN": 69, "PBEsol": 19}}, "VASP's_error_in_b_in_HSE06_percent": 2}}, "¹⁴N": {"I": "1", "γ/2π_MHz/T": 3.078, "Q_barn": 0.02044, "natural_abundance_percent": 99.632, "tests_on_radicals": {"with s-like spin": {"all_electron_a_in_HSE06_MHz": 127, "VASP's_error_percent": {"HSE06": 2, "r²SCAN": 13, "PBEsol": 5}}, "with pure p spin": {"all_electron_a_in_HSE06_MHz": 26.2, "VASP's_error_percent": {"HSE06": 6, "r²SCAN": 67, "PBEsol": 22}}, "VASP's_error_in_b_in_HSE06_percent": 3}}, "²⁹Si": {"I": "1/2", "γ/2π_MHz/T": -8.465, "natural_abundance_percent": 4.6832, "tests_on_radicals": {"with s-like spin": {"all_electron_a_in_HSE06_MHz": -416, "VASP's_error_percent": {"HSE06": 1, "r²SCAN": -5, "PBEsol": 2}}, "with pure p spin": {"all_electron_a_in_HSE06_MHz": -145, "VASP's_error_percent": {"HSE06": 3, "r²SCAN": -15, "PBEsol": 8}}, "VASP's_error_in_b_in_HSE06_percent": -1}}}, "about_the_shells": "No symmetry was imposed on the runs. The approximate point group has those of the crystal's operations that keep the nearby atoms within 0.07 Å (0.2 Å in a flexible network, if its bonds match), and the main spins and their couplings within 15%, in HSE06 or on a mesh if one was run. Spins and tensors are averaged over it, since the supercell and its k-point often have less symmetry than the defect. Where they split like nuclei by more than that, the group found is too low. A shell is the nuclei of one element that lie about as far from the defect's middle and whose principal values match within about 5% of the largest, by symmetry or by chance. Its values are their mean, and its place, neighbours and axis are those of one of them. Only the defect's own atoms, those with the most spin and the most strongly coupled are given, and none that lies nearly as close to the defect's image in the next cell. The values are for one frozen structure, whose spin can be gathered on fewer atoms than ESR finds. A real centre that hops or tunnels between like distortions shows their average, and one on another of the host's sites may differ.", "approximate_point_group": "C1", "shells": [{"nucleus": "⁵⁹Co", "count": 1, "role": "the defect's own and the one with the most spin in HSE06", "place_Å": "0.00 0.00 0.00", "neighbours": "1 O at 1.78 Å and 3 N at 1.81 to 1.84 Å", "spin_on_each_atom": {"HSE06": 3.184, "DD-PBE0": 3.236, "r²SCAN": 3.083, "PBEsol": 2.946}, "spin_in_its_sphere_in_HSE06": {"s": -0.006, "p": 0.108, "d": 3.041}, "isotropic_a_MHz": {"HSE06": -132, "DD-PBE0": -143, "r²SCAN": -108, "PBEsol": -90.9}, "core's_part_of_a_in_HSE06_MHz": -156, "axial_b_MHz": {"HSE06": -6.19, "DD-PBE0": -7.46, "r²SCAN": -3.75, "PBEsol": -2.57}, "principal_values_in_HSE06_MHz": [-144, -131, -121], "quadrupole_coupling_eQVzz/h_MHz": {"HSE06": 46.8, "DD-PBE0": 50.7, "r²SCAN": 35.8, "PBEsol": 29.6}, "η_in_HSE06": 0.61}, {"nucleus": "¹⁷O", "count": 1, "place_Å": "1.70 0.40 0.35", "from_the_nearest_atom_with_the_most_spin_Å": 1.78, "neighbours": "1 Si at 1.60 Å and 1 Co at 1.78 Å", "spin_on_each_atom": {"HSE06": 0.269, "DD-PBE0": 0.258, "r²SCAN": 0.29, "PBEsol": 0.311}, "spin_in_its_sphere_in_HSE06": {"s": 0.013, "p": 0.227}, "isotropic_a_MHz": {"HSE06": -20.1, "DD-PBE0": -20.7, "r²SCAN": -22.2, "PBEsol": -16.9}, "core's_part_of_a_in_HSE06_MHz": 7.48, "axial_b_MHz": {"HSE06": -2.48, "DD-PBE0": -2.58, "r²SCAN": -2.41, "PBEsol": -2.12}, "principal_values_in_HSE06_MHz": [-25.0, -19.9, -15.3], "quadrupole_coupling_eQVzz/h_MHz": {"HSE06": -3.55, "DD-PBE0": -3.65, "r²SCAN": -3.19, "PBEsol": -3.15}, "η_in_HSE06": 0.09}, {"nucleus": "¹⁴N", "count": 1, "place_Å": "-0.40 -1.61 0.80", "from_the_nearest_atom_with_the_most_spin_Å": 1.84, "neighbours": "2 Si at 1.71 to 1.72 Å and 1 Co at 1.84 Å", "spin_on_each_atom": {"HSE06": 0.424, "DD-PBE0": 0.424, "r²SCAN": 0.427, "PBEsol": 0.431}, "spin_in_its_sphere_in_HSE06": {"s": 0.021, "p": 0.282}, "isotropic_a_MHz": {"HSE06": 10.0, "DD-PBE0": 10.4, "r²SCAN": 11.3, "PBEsol": 8.11}, "core's_part_of_a_in_HSE06_MHz": -4.2, "axial_b_MHz": {"HSE06": -2.12, "DD-PBE0": -2.16, "r²SCAN": -2.08, "PBEsol": -1.97}, "principal_values_in_HSE06_MHz": [13.3, 11.0, 5.77], "axis_of_b_in_HSE06": "0.44 0.34 0.83", "quadrupole_coupling_eQVzz/h_MHz": {"HSE06": 0.27, "DD-PBE0": 0.28, "r²SCAN": 0.25, "PBEsol": 0.22}, "η_in_HSE06": 0.96}, {"nucleus": "¹⁴N", "count": 1, "place_Å": "-0.41 -0.20 -1.76", "from_the_nearest_atom_with_the_most_spin_Å": 1.81, "neighbours": "2 Si at 1.72 Å and 1 Co at 1.81 Å", "spin_on_each_atom": {"HSE06": 0.451, "DD-PBE0": 0.455, "r²SCAN": 0.444, "PBEsol": 0.442}, "spin_in_its_sphere_in_HSE06": {"s": 0.019, "p": 0.298}, "isotropic_a_MHz": {"HSE06": 8.42, "DD-PBE0": 8.91, "r²SCAN": 9.77, "PBEsol": 6.33}, "core's_part_of_a_in_HSE06_MHz": -4.5, "axial_b_MHz": {"HSE06": -2.17, "DD-PBE0": -2.23, "r²SCAN": -2.07, "PBEsol": -1.92}, "principal_values_in_HSE06_MHz": [12.0, 9.2, 4.08], "axis_of_b_in_HSE06": "-0.47 0.88 -0.01", "quadrupole_coupling_eQVzz/h_MHz": {"HSE06": -0.31, "DD-PBE0": -0.31, "r²SCAN": -0.37, "PBEsol": -0.4}, "η_in_HSE06": 0.84}, {"nucleus": "¹⁴N", "count": 1, "place_Å": "-1.04 1.27 0.82", "from_the_nearest_atom_with_the_most_spin_Å": 1.83, "neighbours": "2 Si at 1.70 to 1.71 Å and 1 Co at 1.83 Å", "spin_on_each_atom": {"HSE06": 0.37, "DD-PBE0": 0.356, "r²SCAN": 0.388, "PBEsol": 0.397}, "spin_in_its_sphere_in_HSE06": {"s": 0.02, "p": 0.244}, "isotropic_a_MHz": {"HSE06": 9.29, "DD-PBE0": 9.6, "r²SCAN": 10.5, "PBEsol": 7.58}, "core's_part_of_a_in_HSE06_MHz": -3.62, "axial_b_MHz": {"HSE06": -1.86, "DD-PBE0": -1.81, "r²SCAN": -1.9, "PBEsol": -1.82}, "principal_values_in_HSE06_MHz": [11.7, 10.6, 5.58], "axis_of_b_in_HSE06": "-0.05 -0.57 0.82", "quadrupole_coupling_eQVzz/h_MHz": {"HSE06": -0.7, "DD-PBE0": -0.81, "r²SCAN": -0.58, "PBEsol": -0.58}, "η_in_HSE06": 0.33}, {"nucleus": "²⁹Si", "count": 1, "place_Å": "3.21 -0.02 0.03", "from_the_nearest_atom_with_the_most_spin_Å": 3.21, "neighbours": "1 O at 1.60 Å and 3 N at 1.72 to 1.73 Å", "spin_on_each_atom": {"HSE06": 0.013, "DD-PBE0": 0.012, "r²SCAN": 0.014, "PBEsol": 0.018}, "spin_in_its_sphere_in_HSE06": {"s": 0.002, "p": 0.006, "d": 0.007}, "isotropic_a_MHz": {"HSE06": -3.3, "DD-PBE0": -3.05, "r²SCAN": -3.88, "PBEsol": -5.01}, "axial_b_MHz": {"HSE06": -0.89, "DD-PBE0": -0.88, "r²SCAN": -0.9, "PBEsol": -0.91}, "principal_values_in_HSE06_MHz": [-5.08, -2.45, -2.36], "axis_of_b_in_HSE06": "0.96 -0.22 -0.18"}, {"nucleus": "²⁹Si", "count": 1, "place_Å": "-1.34 2.76 0.01", "from_the_nearest_atom_with_the_most_spin_Å": 3.06, "neighbours": "1 O at 1.62 Å and 3 N at 1.71 to 1.73 Å", "spin_on_each_atom": {"HSE06": 0.016, "DD-PBE0": 0.015, "r²SCAN": 0.016, "PBEsol": 0.021}, "spin_in_its_sphere_in_HSE06": {"s": 0.001, "p": 0.003, "d": 0.007}, "isotropic_a_MHz": {"HSE06": -1.46, "DD-PBE0": -1.32, "r²SCAN": -1.61, "PBEsol": -2.72}, "axial_b_MHz": {"HSE06": -0.6, "DD-PBE0": -0.58, "r²SCAN": -0.61, "PBEsol": -0.65}, "principal_values_in_HSE06_MHz": [-2.65, -1.08, -0.64], "axis_of_b_in_HSE06": "-0.25 0.90 -0.37"}, {"nucleus": "²⁹Si", "count": 1, "place_Å": "-1.32 1.08 -2.44", "from_the_nearest_atom_with_the_most_spin_Å": 2.98, "neighbours": "1 O at 1.62 Å and 3 N at 1.71 to 1.73 Å", "spin_on_each_atom": {"HSE06": 0.017, "DD-PBE0": 0.016, "r²SCAN": 0.018, "PBEsol": 0.023}, "spin_in_its_sphere_in_HSE06": {"s": 0.001, "p": 0.004, "d": 0.007}, "isotropic_a_MHz": {"HSE06": -1.22, "DD-PBE0": -0.85, "r²SCAN": -1.66, "PBEsol": -2.98}, "axial_b_MHz": {"HSE06": -0.66, "DD-PBE0": -0.64, "r²SCAN": -0.67, "PBEsol": -0.71}, "principal_values_in_HSE06_MHz": [-2.54, -0.71, -0.39], "axis_of_b_in_HSE06": "-0.53 0.65 -0.55"}], "agreement_between_methods": {"about": "Each is against HSE06. The overlap is 1 − Σ|s − s′|/Σ(|s| + |s′|) over all atoms, and is 1 where their spins are the same. The counts and the mean are over the shells above that have a principal value of 5 MHz or more in HSE06, and the mean is of the changes' sizes, in the principal value whose axis lies nearest to that of HSE06's largest.", "DD-PBE0": {"overlap_of_the_atoms'_spins": 0.99, "shells_with_the_same_sign_of_a": "6 of 6", "same_strongest_shell": true, "mean_change_in_the_largest_principal_value_percent": 5}, "r²SCAN": {"overlap_of_the_atoms'_spins": 0.98, "shells_with_the_same_sign_of_a": "6 of 6", "same_strongest_shell": true, "mean_change_in_the_largest_principal_value_percent": 11}, "PBEsol": {"overlap_of_the_atoms'_spins": 0.95, "shells_with_the_same_sign_of_a": "6 of 6", "same_strongest_shell": true, "mean_change_in_the_largest_principal_value_percent": 22}}, "host_crystal": {"space_group": "Cmc2_1", "primitive_cell_Å": ["0.0000 0.0000 4.8559", "4.4423 2.7505 0.0000", "-4.4423 2.7505 0.0000"], "supercell_matrix": [[-2, 2, 1], [-2, -2, -1], [0, -2, 1]], "nearest_image_Å": 13.5}, "run_times": ["a rough start in PBEsol or PBEsol+U, an HSE06 relaxation, and the couplings in HSE06 and then in the three other methods, in VASP (160 atoms): 22,142 s on 16 vCPUs (AMD EPYC)."]}